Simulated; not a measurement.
{"formula": "SbPS4", "space_group": "P-1", "property": "point defect", "of": {"defect": "S vacancy", "site": ["S", "2i", 0.1953, 0.8671, 0.7469]}, "method": {"name": "DD-RSH-CAM supercell at one k-point, with the atoms held where r²SCAN+rVV10 left them after a search in PBEsol, and corrected for its size", "program": "VASP 6.6.1, with our DFT code for the band gap and the permittivities, and pydefect 0.10.1 for the correction", "known_error": "Seven anion vacancies' levels were 0.2 eV from measured ones on average."}, "notes": ["Only the nearest neighbours are listed, so longer bonds may be left out.", "The remaining notes are on the crystal's structure and ground state.", "The gap in r²SCAN+rVV10 is typically 20 to 30% too narrow, by our tests."], "caution": "Some of these results are doubtful; see the notes after them.", "values": {"host_band_gap_eV": 3.21, "stable_charges": [2, 0, -1, -2], "further_charges_may_be_stable": true, "transition_levels": [{"charges": "+2/0", "above_valence_band_eV": 0.81, "below_conduction_band_eV": 2.4}, {"charges": "0/-1", "above_valence_band_eV": 2.62, "below_conduction_band_eV": 0.59}, {"charges": "-1/-2", "above_valence_band_eV": 2.85, "below_conduction_band_eV": 0.36}]}, "structure": {"cell": {"a": 6.322, "b": 13.014, "c": 22.477, "alpha": 89.91, "beta": 90.07, "gamma": 93.39}, "sites": [["Sb", "2i", 0.085, 0.4965, 0.3203], ["Sb", "2i", 0.1194, 0.773, 0.0878], ["Sb", "2i", 0.1436, 0.9837, 0.342], ["Sb", "2i", 0.3522, 0.9945, 0.8212], ["Sb", "2i", 0.385, 0.2706, 0.5869], ["Sb", "2i", 0.4142, 0.4834, 0.8418], ["P", "2i", 0.066, 0.4323, 0.1751], ["P", "2i", 0.114, 0.7965, 0.4467], ["P", "2i", 0.1411, 0.023, 0.1287], ["P", "2i", 0.3572, 0.9337, 0.6752], ["P", "2i", 0.3999, 0.2946, 0.9451], ["P", "2i", 0.4267, 0.5197, 0.6295], ["S", "2i", 0.0066, 0.5787, 0.1997], ["S", "2i", 0.0317, 0.76, 0.3612], ["S", "2i", 0.0502, 0.9126, 0.1895], ["S", "2i", 0.1194, 0.9032, 0.8997], ["S", "2i", 0.1548, 0.1983, 0.5022], ["S", "2i", 0.1578, 0.9253, 0.6037], ["S", "2i", 0.189, 0.1911, 0.9845], ["S", "2i", 0.2133, 0.6468, 0.8476], ["S", "2i", 0.2424, 0.6308, 0.6615], ["S", "2i", 0.1953, 0.8671, 0.7469], ["S", "2i", 0.2645, 0.4458, 0.5601], ["S", "2i", 0.2671, 0.4364, 0.943], ["S", "2i", 0.211, 0.3665, 0.2474], ["S", "2i", 0.282, 0.938, 0.4431], ["S", "2i", 0.2838, 0.9471, 0.0599], ["S", "2i", 0.2626, 0.424, 0.1036], ["S", "2i", 0.301, 0.6949, 0.4873], ["S", "2i", 0.2962, 0.4068, 0.3998], ["S", "2i", 0.3539, 0.1345, 0.1595], ["S", "2i", 0.3331, 0.7017, 0.0025], ["S", "2i", 0.3852, 0.1469, 0.348], ["S", "2i", 0.4526, 0.0795, 0.7004], ["S", "2i", 0.4726, 0.2599, 0.8594], ["S", "2i", 0.4906, 0.409, 0.6901]], "relaxed_in": "r²SCAN+rVV10", "starting_structure": "a measured one from the Crystallography Open Database"}, "ground_state": {"method": "r²SCAN+rVV10", "program": "our DFT code", "energy_above_hull_meV_per_atom": 0, "magnetic_order": "none"}, "notes_on_the_results": {"notes": ["Charges from +2 to −2 were calculated, in a supercell of 144 atoms whose images lie 12.6 Å apart. There, at one mean-value k-point, away from Γ, VASP relaxed twelve defect structures with PBEsol, and then, with r²SCAN+rVV10, the best at each charge that the defect held. A relaxation stops, often at its first step in the second functional, once it is predicted to gain under 4 meV more in the first or 8 meV in the second, and that gain is counted. One that runs out of steps may have up to 50 meV left. The size correction (after Kumagai and Oba) uses a static permittivity of 7 to 22 by axis. Of three sites it is on the one that is lowest at a charge of +2, by 0.23 and 0.41 eV in PBEsol. Its other charges were started only there, and on another site its levels may differ. Of the 24 sites that S has, only three were calculated.", "VASP then ran DD-RSH-CAM on five of the defect's structures and on the perfect cell, with the atoms held. Those are the states that were stable in r²SCAN or might become so, and the hybrid hasn't tested any other charge. The valence-band top is the perfect cell's highest level, moved by r²SCAN's step from its k-point to the true top, and the gap of 3.2 eV is DD-RSH-CAM's by our DFT code. These values leave out spin–orbit coupling, which narrows the ground state's gap by 0.04 eV. DD-RSH-CAM's share of exact exchange falls from 100% at short range to 18% at long range, which is the inverse of the crystal's electronic permittivity, and is half way between at 0.4 Å.", "As the Fermi level rises through the gap, the defect's charge goes from +2 to 0, then −1, then −2. (+2/0) lies 0.81 eV above the valence-band top and 2.40 eV below the conduction-band bottom. It takes more than one electron at once (negative U), and there the charge +1 lies 0.38 eV higher. (0/−1) lies 2.62 eV above the valence-band top and 0.59 eV below the conduction-band bottom. (−1/−2) lies 2.85 eV above the valence-band top and 0.36 eV below the conduction-band bottom.", "Counting from the valence-band top, the study from r²SCAN+rVV10's energies, in HSE06's gap of 2.7 eV, has (+2/0) at 0.63 eV; (0/−1) at 2.08 eV; (−1/−2) at 2.49 eV. That puts (+2/0) 2.12 eV, (0/−1) 0.66 eV and (−1/−2) 0.26 eV below HSE06's conduction-band bottom.", "At a charge of +2, one Sb atom nearby moves 1.3 Å away from the site, and then has 5 S at 2.52 to 2.93 Å. At a charge of 0, one S atom nearby moves 1.1 Å, to lie between two empty sites, and then has 1 P at 2.05 Å and 1 Sb at 2.59 Å, while one other S atom moves 0.6 Å towards the site. At a charge of −1, with one unpaired electron and 72% of the atoms' spin on one Sb, its nearest P (at first 2.07 Å away) moves about 0.35 Å inwards, and its nearest Sb (at first 2.52 Å away) moves about 0.05 Å outwards. At a charge of −2, its nearest P (at first 2.07 Å away) moves about 0.3 Å inwards, and its nearest Sb (at first 2.52 Å away) moves about 0.2 Å inwards.", "At a charge of −2, DD-RSH-CAM leaves a force of 0.8 eV/Å, net of any in the perfect cell, on an atom, so that state might gain up to some tenths of an eV by relaxing.", "The study in r²SCAN has these doubts, which the hybrid hasn't tested. With the Fermi level at the conduction-band bottom, Sb on S's site and a distant vacancy of Sb together cost 1.9 eV less, so there this vacancy may turn into such a pair.", "The charge −1 is stable by only 0.11 eV, which is within this method's error, so it may not be stable at all. In the study in r²SCAN, the last electron at a charge of −2 is bound hardly more deeply, if at all, than one that traps itself in the perfect crystal, which gains 0.27 eV with its self-interaction avoided. So it may belong or pass to the host, and that charge may not be stable."]}, "run_times": {"this_property": ["Our DFT code, r²SCAN DFPT permittivity and Born charges with their ground state (72 atoms, 8 k-points, further k-points of its own for the field's response): 4.4 min on 16 vCPUs (AMD EPYC).", "Our DFT code, RPA@r²SCAN dielectric matrix at one q-point with its ground state (72 atoms, 2 k-points, 7,702 empty bands, 100 eV screening cutoff): 83 min on 32 vCPUs (Intel Xeon).", "Our DFT code, DD-RSH-CAM single point (72 atoms, 4 k-points): 11 min on 32 vCPUs (AMD EPYC).", "Our DFT code, r²SCAN single point, 2 runs (72 atoms): 3 s (6 k-points) and 3 s (24 k-points) on one H100 GPU.", "Our DFT code, r²SCAN single point with band energies, 3 runs (72 atoms, 6 k-points): from 24 s (bands at 14 k-points) to 55 s (bands at 32 k-points) on 16 vCPUs (AMD EPYC), summing to 2.2 min.", "Our DFT code, r²SCAN single point with band energies (72 atoms, 12 k-points, bands at 4 k-points): 4 s on one H100 GPU.", "Our DFT code, HSE06 single point (72 atoms, 4 k-points): 5.5 min on 32 vCPUs (AMD EPYC).", "Our DFT code, r²SCAN DFPT Γ-point phonons, permittivity and Born charges with their ground state (72 atoms, 8 k-points, further k-points of its own for the field's response): 53 min on 16 vCPUs (Intel Xeon).", "pydefect, finite-size charge corrections, 19 runs: 2 to 4 s each on 4 vCPUs, summing to 54 s.", "Its runs, timed or not, include those on the perfect crystal, and the semilocal search for the defect's structures."]}}